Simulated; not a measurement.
{"formula": "Ag5CuSe4", "space_group": "Immm", "property": "electric field gradients and quadrupole couplings", "method": {"name": "r²SCAN", "program": "dft", "known_error": "In our tests on 74 crystals, 83 quadrupole couplings of various elements lay typically 10% from the measured ones, and within 25% four times in five, though small ones can be far off."}, "notes": ["The gradients are for atoms at rest. Vzz is the tensor's principal value of largest size. A coupling is the size of eQVzz/h, for the isotope's tabulated quadrupole moment Q (Stone, IAEA, INDC(NDS)-0833, 2021). A site's number counts its element's sites in the structure's order."], "caution": "Some of these results are doubtful; see the notes after them.", "structure": {"cell": {"a": 3.714, "b": 7.25, "c": 15.307}, "sites": [["Ag", "2a", 0, 0, 0], ["Ag", "8l", 0, 0.2982, 0.33], ["Cu", "2d", 0.5, 0, 0.5], ["Se", "4h", 0, 0.2284, 0.5], ["Se", "4j", 0.5, 0, 0.3093]], "relaxed_in": "r²SCAN", "starting_structure": "a calculated one from the Alexandria database"}, "values": {"sites": {"Ag1": {"Vzz_1e21_V_per_m2": 8.6, "asymmetry": 0.09}, "Ag2": {"Vzz_1e21_V_per_m2": -7.69, "asymmetry": 0.59}, "Cu": {"Vzz_1e21_V_per_m2": -2.29, "asymmetry": 0.17, "Vzz_axis": "along c", "isotope": "63Cu", "quadrupole_coupling_size_MHz": 12.2, "highest_NQR_line_MHz": 6.12}, "Se1": {"Vzz_1e21_V_per_m2": -3.2, "asymmetry": 0.88}, "Se2": {"Vzz_1e21_V_per_m2": 6.44, "asymmetry": 0.75}}}, "ground_state": {"method": "r²SCAN", "program": "dft", "energy_above_hull_meV_per_atom": 83, "magnetic_order": "none"}, "notes_on_the_results": {"notes": ["By Löwdin's projections, Cu's d orbitals hold 9.70 electrons, and dxy + dx²−y² − (dxz + dyz)/2 − dz² is −0.19, with z along the axis of Vzz. These counts move charge from anions to cations, so they compare only between sites with like neighbours, and to about 0.03 electron. A positive imbalance makes Vzz more positive, but uneven p orbitals, which aren't counted, often outweigh it.", "At Ag1, Ag2, Se1 and Se2, a coarser mesh of k-points may change the gradient by up to a quarter, or by 0.04 × 10²¹ V/m² where it is small.", "Where the asymmetry is near 1, Vzz's sign and axis say little."]}, "run_times": {"this_property": ["r²SCAN single point with electric field gradients, 2 runs (10 atoms): 18 s (1,080 k-points) and 45 s (2,160 k-points) on 16 vCPUs.", "r²SCAN single point (10 atoms, 540 k-points): 30 s on 16 vCPUs (Intel Xeon).", "Together these used 25 vCPU-minutes."]}}